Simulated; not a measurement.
{"pair": "I–Cs", "atomic_numbers": [53, 55], "series": ["Short-range repulsion between I and another atom", "Short-range repulsion between Cs and another atom"], "about": "The energy of two neutral atoms as they're pushed together, over that of the separate atoms in the same method. It sets how an ion scatters and slows in plasma etching, sputtering and implantation. Each value is that of the lowest electronic state found with the nuclei at rest. A real collision can be too fast to stay in that state, and can eject electrons, and in a solid the neighbours change the last few eV.", "method": "All-electron calculations in PySCF, spin-unrestricted, with scalar relativity (spin-free X2C), Gaussian nuclei, density fitting and no spin–orbit coupling. The basis is Dyall's uncontracted all-electron triple-zeta one, to which we added even-tempered diffuse functions, and d and f functions in its gaps. It has no counterpoise correction. Of the functionals, r²SCAN is the main one, and only ωB97M-V has a term for dispersion.", "search": "At each distance r²SCAN searched the spins and the numbers of filled σ, π, δ and φ orbitals, in the like double-zeta basis, with real orbitals and the symmetry C2v. It moved one electron at a time, tried the neighbouring distances' configurations and orbitals, and tried opposite spins on the two atoms. The other methods ranked up to twelve of its configurations within 2 eV of its lowest, in that basis. Its own lowest few and each of theirs were then run in the triple-zeta basis, where each method gives its lowest. They all start from r²SCAN's orbitals, so they can miss a state that it puts higher or lacks, as where Hartree–Fock would part the two spins further, or slide into another of the same symmetry. No solution's stability was tested, so one may be a saddle point, and too high. For each free atom, up to eight within 2 eV were run in every method. A d-block atom was also run from every high-spin filling of its s and d orbitals, and of their hybrids. Under about 100 eV, Hartree–Fock then made a like search of its own for the pair, and gives the lower of its two results. MP2 and CCSD(T) weren't run on that search's states.", "correlated_methods": "CCSD(T) is unrestricted MP2 in the triple-zeta basis, plus the difference between CCSD(T) and MP2 in the double-zeta one, without its highest empty orbitals. For the pair it's the lowest over the configurations that are lowest in r²SCAN, ωB97M-V or MP2. A run with an amplitude over 0.6 has broken down, and isn't counted, for the pair or for an atom. CCSD(T) also needs the same Hartree–Fock determinant in both bases. So under 100 eV it isn't given where a jump in the difference between their MP2 correlation energies suggests otherwise, as at about 0.2% of points. MP2 and CCSD(T) correlate the outer 36 of the 108 electrons, and are given only at distances where a gap still lies between those and the rest. In MP2 tests of four heavy pairs that freeze shallow shells, that raised the repulsion by up to 4% at 20 to 110 eV, and by up to 16% at a few eV.", "formulas": "ZBL, Kr–C and Molière aren't calculations of this pair. They're the general screened Coulomb formulas that simulators of sputtering and implantation use, with the last two on Firsov's screening length, as in SDTrimSP's manual (Mutzke et al., report IPP 2019-02).", "numerical_checks": "A sample of 89 pairs was searched again, about twice as widely. Atoms with open d shells are the hardest to search, and there is one such atom in 39 of those pairs, and two in 14. Of the sample's 1845 distances, the second search was over 0.05 eV lower at 5 (at worst by 0.08 eV, for Mg–La at 2.2 Å, or 4% of its energy of 2.11 eV), and the first at 4 (at worst by 0.12 eV, for Br–Zr at 2 Å, or 7.1% of its energy of -1.67 eV). At 24 test geometries of 12 pairs, a much finer grid, exact integrals on the same density, and dropping fewer nearly dependent functions each moved r²SCAN's repulsion by at most 0.004 eV, and at most 0.7%.", "lab_check": "This sort of pair hasn't been checked against measurements, which we have only for pairs of noble gases. Pairs of noble gases missed our check against 26 curves of 14 pairs, which were fitted to the scattering of fast beams between 1954 and 1974, and mostly come from one review (Leonas, Sov. Phys. Usp. 15, 266 (1973)). At the middles of those curves, from 0.4 to 78 eV, r²SCAN's closest approach is off by a mean 5.4% (the mark was 5%, the signed mean is +3.7% and the worst 13%), CCSD(T)'s by 5.4% and the ZBL formula's by 9.7%. In its changes between pairs, of a mean 0.61 Å, r²SCAN is off by 21% (the mark was a third), with the right sign in 219 of the 222 over 0.1 Å.", "free_atoms_in_r²SCAN": {"I": {"spin": 1, "highest_filled_level_eV": -7.0}, "Cs": {"spin": 1, "highest_filled_level_eV": -2.32}}, "energies_eV": [{"distance_Å": 0.35, "r²SCAN": 10341.3, "LDA": 10312.8, "PBE0": 10336.4, "ωB97M-V": 10343.0, "Hartree–Fock": 10364.1, "ZBL": 10841.4, "Kr–C": 9867.3, "Molière": 11244.1}, {"distance_Å": 0.4, "r²SCAN": 7216.5, "LDA": 7189.5, "PBE0": 7212.3, "ωB97M-V": 7218.3, "Hartree–Fock": 7243.2, "ZBL": 7457.9, "Kr–C": 6730.5, "Molière": 8022.8}, {"distance_Å": 0.45, "r²SCAN": 5174.1, "LDA": 5151.0, "PBE0": 5171.3, "ωB97M-V": 5176.7, "Hartree–Fock": 5200.6, "ZBL": 5276.0, "Kr–C": 4715.3, "Molière": 5845.3}, {"distance_Å": 0.5, "r²SCAN": 3801.5, "LDA": 3781.8, "PBE0": 3799.9, "ωB97M-V": 3804.5, "Hartree–Fock": 3828.3, "ZBL": 3817.9, "Kr–C": 3377.5, "Molière": 4324.8}, {"distance_Å": 0.6, "r²SCAN": 2102.4, "LDA": 2086.9, "PBE0": 2102.5, "ωB97M-V": 2106.7, "Hartree–Fock": 2130.9, "ZBL": 2107.2, "Kr–C": 1826.5, "Molière": 2446.1}, {"distance_Å": 0.7, "r²SCAN": 1272.0, "LDA": 1259.1, "PBE0": 1272.0, "ωB97M-V": 1275.5, "Hartree–Fock": 1297.4, "ZBL": 1226.0, "Kr–C": 1041.7, "Molière": 1426.3}, {"distance_Å": 0.8, "r²SCAN": 815.3, "LDA": 805.1, "PBE0": 815.3, "ωB97M-V": 818.4, "Hartree–Fock": 833.9, "MP2": 821.6, "CCSD(T)": 824.3, "ZBL": 741.9, "Kr–C": 617.2, "Molière": 849.6}, {"distance_Å": 0.9, "r²SCAN": 529.0, "LDA": 521.3, "PBE0": 528.7, "ωB97M-V": 531.0, "Hartree–Fock": 542.7, "MP2": 533.1, "CCSD(T)": 534.8, "ZBL": 463.2, "Kr–C": 375.9, "Molière": 514.2}, {"distance_Å": 1.0, "r²SCAN": 349.7, "LDA": 343.7, "PBE0": 349.4, "ωB97M-V": 351.1, "Hartree–Fock": 359.9, "MP2": 351.9, "CCSD(T)": 353.4, "ZBL": 296.9, "Kr–C": 233.7, "Molière": 315.2}, {"distance_Å": 1.1, "r²SCAN": 238.4, "LDA": 233.7, "PBE0": 238.1, "ωB97M-V": 239.4, "Hartree–Fock": 246.0, "MP2": 239.8, "CCSD(T)": 241.0, "ZBL": 194.7, "Kr–C": 147.5, "Molière": 195.1}, {"distance_Å": 1.2, "r²SCAN": 167.0, "LDA": 163.2, "PBE0": 166.7, "ωB97M-V": 167.8, "Hartree–Fock": 173.1, "MP2": 167.7, "CCSD(T)": 168.8, "ZBL": 130.3, "Kr–C": 94.14, "Molière": 121.8}, {"distance_Å": 1.3, "r²SCAN": 119.2, "LDA": 115.9, "PBE0": 118.8, "ωB97M-V": 119.9, "Hartree–Fock": 124.4, "MP2": 119.6, "CCSD(T)": 120.6, "ZBL": 88.9, "Kr–C": 60.64, "Molière": 76.57}, {"distance_Å": 1.4, "r²SCAN": 85.96, "LDA": 83.0, "PBE0": 85.57, "ωB97M-V": 86.5, "Hartree–Fock": 90.24, "MP2": 86.04, "CCSD(T)": 87.0, "ZBL": 61.67, "Kr–C": 39.35, "Molière": 48.42}, {"distance_Å": 1.5, "r²SCAN": 62.0, "LDA": 59.52, "PBE0": 61.77, "ωB97M-V": 62.69, "Hartree–Fock": 65.85, "MP2": 62.06, "CCSD(T)": 62.92, "ZBL": 43.45, "Kr–C": 25.69, "Molière": 30.77}, {"distance_Å": 1.6, "r²SCAN": 44.98, "LDA": 42.8, "PBE0": 44.82, "ωB97M-V": 45.5, "Hartree–Fock": 48.49, "MP2": 44.74, "CCSD(T)": 45.59, "ZBL": 31.04, "Kr–C": 16.85, "Molière": 19.65}, {"distance_Å": 1.8, "r²SCAN": 23.67, "LDA": 21.91, "PBE0": 23.5, "ωB97M-V": 24.15, "Hartree–Fock": 26.5, "MP2": 23.64, "CCSD(T)": 24.29, "ZBL": 16.42, "Kr–C": 7.344, "Molière": 8.099}, {"distance_Å": 2.0, "r²SCAN": 11.51, "LDA": 10.14, "PBE0": 11.39, "ωB97M-V": 11.81, "Hartree–Fock": 14.31, "MP2": 11.54, "CCSD(T)": 12.12, "ZBL": 9.027, "Kr–C": 3.242, "Molière": 3.38}, {"distance_Å": 2.2, "r²SCAN": 4.456, "LDA": 3.41, "PBE0": 4.383, "ωB97M-V": 4.655, "Hartree–Fock": 6.734, "MP2": 4.495, "CCSD(T)": 4.961, "ZBL": 5.112, "Kr–C": 1.446, "Molière": 1.425}, {"distance_Å": 2.4, "r²SCAN": 0.474, "LDA": -0.318, "PBE0": 0.444, "ωB97M-V": 0.595, "Hartree–Fock": 2.325, "MP2": 0.508, "CCSD(T)": 0.881, "ZBL": 2.96, "Kr–C": 0.65, "Molière": 0.606}, {"distance_Å": 2.6, "r²SCAN": -1.742, "LDA": -2.336, "PBE0": -1.732, "ωB97M-V": -1.668, "Hartree–Fock": -0.211, "MP2": -1.706, "CCSD(T)": -1.408, "ZBL": 1.742, "Kr–C": 0.294, "Molière": 0.259}, {"distance_Å": 2.8, "r²SCAN": -2.923, "LDA": -3.364, "PBE0": -2.878, "ωB97M-V": -2.876, "Hartree–Fock": -1.624, "MP2": -2.88, "CCSD(T)": -2.637, "ZBL": 1.038, "Kr–C": 0.134, "Molière": 0.112}], "closest_approach": {"about": "The turning point of a head-on collision with that energy in the centre-of-mass frame, by interpolating each method's energies.", "values": [{"energy_eV": 1, "distance_Å": {"r²SCAN": 2.366, "LDA": 2.315, "PBE0": 2.363, "ωB97M-V": 2.374, "Hartree–Fock": 2.49, "MP2": 2.368, "CCSD(T)": 2.392, "ZBL": 2.815, "Kr–C": 2.292, "Molière": 2.283}, "formulas'_errors_in_%_of_r²SCAN's_distance": {"ZBL": 19.0, "Kr–C": -3.1, "Molière": -3.5}, "of_the_methods_but_Hartree–Fock": {"spread_in_%_of_r²SCAN's_distance": 3.3, "against_ZBL": "all stop the atoms closer together"}}, {"energy_eV": 3, "distance_Å": {"r²SCAN": 2.261, "LDA": 2.217, "PBE0": 2.258, "ωB97M-V": 2.268, "Hartree–Fock": 2.361, "MP2": 2.262, "CCSD(T)": 2.282, "ZBL": 2.395, "Kr–C": 2.019, "Molière": 2.028}, "formulas'_errors_in_%_of_r²SCAN's_distance": {"ZBL": 5.9, "Kr–C": -10.7, "Molière": -10.3}, "of_the_methods_but_Hartree–Fock": {"spread_in_%_of_r²SCAN's_distance": 2.9, "against_ZBL": "all stop the atoms closer together"}}, {"energy_eV": 10, "distance_Å": {"r²SCAN": 2.035, "LDA": 2.003, "PBE0": 2.032, "ωB97M-V": 2.041, "Hartree–Fock": 2.101, "MP2": 2.035, "CCSD(T)": 2.049, "ZBL": 1.965, "Kr–C": 1.725, "Molière": 1.752}, "formulas'_errors_in_%_of_r²SCAN's_distance": {"ZBL": -3.4, "Kr–C": -15.2, "Molière": -13.9}, "of_the_methods_but_Hartree–Fock": {"spread_in_%_of_r²SCAN's_distance": 2.2, "against_ZBL": "all stop the atoms farther apart"}}, {"energy_eV": 30, "distance_Å": {"r²SCAN": 1.727, "LDA": 1.708, "PBE0": 1.726, "ωB97M-V": 1.733, "Hartree–Fock": 1.759, "MP2": 1.726, "CCSD(T)": 1.734, "ZBL": 1.61, "Kr–C": 1.463, "Molière": 1.506}, "formulas'_errors_in_%_of_r²SCAN's_distance": {"ZBL": -6.8, "Kr–C": -15.3, "Molière": -12.8}, "of_the_methods_but_Hartree–Fock": {"spread_in_%_of_r²SCAN's_distance": 1.5, "against_ZBL": "all stop the atoms farther apart"}}, {"energy_eV": 100, "distance_Å": {"r²SCAN": 1.354, "LDA": 1.344, "PBE0": 1.352, "ωB97M-V": 1.355, "Hartree–Fock": 1.368, "MP2": 1.354, "CCSD(T)": 1.357, "ZBL": 1.269, "Kr–C": 1.186, "Molière": 1.242}, "formulas'_errors_in_%_of_r²SCAN's_distance": {"ZBL": -6.3, "Kr–C": -12.3, "Molière": -8.2}, "of_the_methods_but_Hartree–Fock": {"spread_in_%_of_r²SCAN's_distance": 1.0, "against_ZBL": "all stop the atoms farther apart"}}, {"energy_eV": 300, "distance_Å": {"r²SCAN": 1.039, "LDA": 1.034, "PBE0": 1.039, "ωB97M-V": 1.04, "Hartree–Fock": 1.047, "MP2": 1.041, "CCSD(T)": 1.042, "ZBL": 0.998, "Kr–C": 0.947, "Molière": 1.01}, "formulas'_errors_in_%_of_r²SCAN's_distance": {"ZBL": -4.0, "Kr–C": -8.9, "Molière": -2.8}, "of_the_methods_but_Hartree–Fock": {"spread_in_%_of_r²SCAN's_distance": 0.7, "against_ZBL": "all stop the atoms farther apart"}}, {"energy_eV": 1000, "distance_Å": {"r²SCAN": 0.753, "LDA": 0.751, "PBE0": 0.753, "ωB97M-V": 0.754, "Hartree–Fock": 0.758, "ZBL": 0.74, "Kr–C": 0.708, "Molière": 0.768}, "formulas'_errors_in_%_of_r²SCAN's_distance": {"ZBL": -1.8, "Kr–C": -6.1, "Molière": 2.0}, "of_the_methods_but_Hartree–Fock": {"spread_in_%_of_r²SCAN's_distance": 0.4, "against_ZBL": "all stop the atoms farther apart"}}, {"energy_eV": 3000, "distance_Å": {"r²SCAN": 0.539, "LDA": 0.538, "PBE0": 0.539, "ωB97M-V": 0.539, "Hartree–Fock": 0.54, "ZBL": 0.539, "Kr–C": 0.518, "Molière": 0.563}, "formulas'_errors_in_%_of_r²SCAN's_distance": {"ZBL": 0.1, "Kr–C": -3.7, "Molière": 4.6}, "of_the_methods_but_Hartree–Fock": {"spread_in_%_of_r²SCAN's_distance": 0.2, "against_ZBL": "all stop the atoms closer together"}}]}, "momentum_transfer_cross_section": {"about": "The classical scattering integral of 1 − cos θ over the impact area, at that energy in the centre-of-mass frame, by our own quadrature. A calculated curve counts only where it's positive, so the pair's attraction is left out. The nuclear stopping is the energy that the moving atom loses to one at rest, integrated over the impact area, and so is that area times half its loss in a head-on collision. It's for the elements' mean masses, and leaves out electronic stopping.", "values": [{"energy_eV": 100, "area_Å²": {"r²SCAN": 6.8, "LDA": 6.69, "PBE0": 6.78, "ωB97M-V": 6.82, "Hartree–Fock": 6.96, "MP2": 6.79, "CCSD(T)": 6.83, "ZBL": 5.82, "Kr–C": 5.02, "Molière": 5.43}, "formulas'_errors_in_%_of_r²SCAN's_area": {"ZBL": -14.4, "Kr–C": -26.2, "Molière": -20.1}, "nuclear_stopping": {"I on Cs": {"energy_in_the_laboratory_eV": 195, "eV_Å²": {"r²SCAN": 664.0, "ZBL": 569.0}}, "Cs on I": {"energy_in_the_laboratory_eV": 205, "eV_Å²": {"r²SCAN": 695.0, "ZBL": 596.0}}}}, {"energy_eV": 300, "area_Å²": {"r²SCAN": 4.09, "LDA": 4.05, "PBE0": 4.08, "ωB97M-V": 4.1, "Hartree–Fock": 4.15, "MP2": 4.1, "CCSD(T)": 4.11, "ZBL": 3.67, "Kr–C": 3.28, "Molière": 3.68}, "formulas'_errors_in_%_of_r²SCAN's_area": {"ZBL": -10.4, "Kr–C": -19.8, "Molière": -10.0}, "nuclear_stopping": {"I on Cs": {"energy_in_the_laboratory_eV": 586, "eV_Å²": {"r²SCAN": 1200.0, "ZBL": 1070.0}}, "Cs on I": {"energy_in_the_laboratory_eV": 614, "eV_Å²": {"r²SCAN": 1260.0, "ZBL": 1130.0}}}}, {"energy_eV": 1000, "area_Å²": {"r²SCAN": 2.21, "LDA": 2.19, "PBE0": 2.2, "ωB97M-V": 2.21, "Hartree–Fock": 2.23, "ZBL": 2.08, "Kr–C": 1.9, "Molière": 2.21}, "formulas'_errors_in_%_of_r²SCAN's_area": {"ZBL": -5.8, "Kr–C": -14.0, "Molière": 0.3}, "nuclear_stopping": {"I on Cs": {"energy_in_the_laboratory_eV": 1955, "eV_Å²": {"r²SCAN": 2150.0, "ZBL": 2030.0}}, "Cs on I": {"energy_in_the_laboratory_eV": 2047, "eV_Å²": {"r²SCAN": 2260.0, "ZBL": 2130.0}}}}, {"energy_eV": 3000, "area_Å²": {"r²SCAN": 1.15, "LDA": 1.15, "PBE0": 1.15, "ωB97M-V": 1.16, "Hartree–Fock": 1.17, "ZBL": 1.15, "Kr–C": 1.06, "Molière": 1.25}, "formulas'_errors_in_%_of_r²SCAN's_area": {"ZBL": -0.7, "Kr–C": -8.5, "Molière": 8.6}, "nuclear_stopping": {"I on Cs": {"energy_in_the_laboratory_eV": 5865, "eV_Å²": {"r²SCAN": 3380.0, "ZBL": 3360.0}}, "Cs on I": {"energy_in_the_laboratory_eV": 6142, "eV_Å²": {"r²SCAN": 3540.0, "ZBL": 3520.0}}}}]}, "electronic_states": {"about": "In r²SCAN. The screening is the energy as a share of the bare nuclei's repulsion. The spin is the excess of electrons with one spin over those with the other, or 2S. Where S² is well over S(S + 1), the determinant mixes several spin states, and its spin needn't be the true ground state's. Other methods' spins are given where their lowest configuration's differs. A dipole is positive if the second atom's end is. The next configuration's energy is over the lowest's, and is given only where one that was run lies within 1 eV. It has to differ in its numbers of σ, π, δ or φ electrons, or of doubly filled orbitals.", "values": [{"distance_Å": 0.35, "screening": 0.0862, "electrons": "39 σ, 44 π, 21 δ, 4 φ", "spin": 2, "S²": 2.0, "highest_filled_level_eV": -2.85, "dipole_D": 0.64, "next_configuration_eV": 0.42, "starts_tried": 18}, {"distance_Å": 0.4, "screening": 0.0688, "electrons": "38 σ, 46 π, 20 δ, 4 φ", "spin": 2, "S²": 2.01, "highest_filled_level_eV": -4.08, "dipole_D": 0.36, "starts_tried": 11}, {"distance_Å": 0.45, "screening": 0.0555, "electrons": "38 σ, 46 π, 20 δ, 4 φ", "spin": 2, "S²": 2.0, "highest_filled_level_eV": -4.7, "dipole_D": 0.39, "starts_tried": 12}, {"distance_Å": 0.5, "screening": 0.0453, "electrons": "38 σ, 46 π, 20 δ, 4 φ", "spin": 2, "S²": 2.01, "highest_filled_level_eV": -7.71, "dipole_D": -0.24, "starts_tried": 14}, {"distance_Å": 0.6, "screening": 0.0301, "electrons": "40 σ, 46 π, 20 δ, 2 φ", "spin": 2, "S²": 3.01, "highest_filled_level_eV": -5.87, "dipole_D": 0.57, "spin_in_other_methods": {"LDA": 4, "PBE0": 4, "ωB97M-V": 4, "Hartree–Fock": 4}, "next_configuration_eV": 0.69, "starts_tried": 25}, {"distance_Å": 0.7, "screening": 0.0212, "electrons": "40 σ, 48 π, 20 δ", "spin": 0, "S²": 0.0, "highest_filled_level_eV": -5.15, "dipole_D": -0.11, "starts_tried": 22}, {"distance_Å": 0.8, "screening": 0.0155, "electrons": "43 σ, 46 π, 19 δ", "spin": 4, "S²": 6.01, "highest_filled_level_eV": -3.91, "dipole_D": -0.29, "spin_in_other_methods": {"PBE0": 6, "Hartree–Fock": 6, "MP2": 6, "CCSD(T)": 6}, "next_configuration_eV": 0.05, "starts_tried": 27}, {"distance_Å": 0.9, "screening": 0.0113, "electrons": "43 σ, 48 π, 17 δ", "spin": 2, "S²": 2.68, "highest_filled_level_eV": -3.29, "dipole_D": 0.54, "next_configuration_eV": 0.58, "starts_tried": 25}, {"distance_Å": 1.0, "screening": 0.00833, "electrons": "43 σ, 48 π, 17 δ", "spin": 2, "S²": 2.0, "highest_filled_level_eV": -3.05, "dipole_D": 0.82, "next_configuration_eV": 0.45, "starts_tried": 22}, {"distance_Å": 1.1, "screening": 0.00625, "electrons": "42 σ, 48 π, 18 δ", "spin": 2, "S²": 2.0, "highest_filled_level_eV": -2.33, "dipole_D": 1.36, "next_configuration_eV": 0.56, "starts_tried": 19}, {"distance_Å": 1.2, "screening": 0.00478, "electrons": "42 σ, 48 π, 18 δ", "spin": 2, "S²": 2.0, "highest_filled_level_eV": -2.29, "dipole_D": 1.6, "next_configuration_eV": 0.59, "starts_tried": 17}, {"distance_Å": 1.3, "screening": 0.00369, "electrons": "42 σ, 48 π, 18 δ", "spin": 2, "S²": 2.01, "highest_filled_level_eV": -2.07, "dipole_D": 1.55, "next_configuration_eV": 0.54, "starts_tried": 17}, {"distance_Å": 1.4, "screening": 0.00287, "electrons": "42 σ, 48 π, 18 δ", "spin": 2, "S²": 2.01, "highest_filled_level_eV": -1.83, "dipole_D": 1.38, "next_configuration_eV": 0.05, "starts_tried": 18}, {"distance_Å": 1.5, "screening": 0.00222, "electrons": "43 σ, 48 π, 17 δ", "spin": 2, "S²": 2.0, "highest_filled_level_eV": -2.59, "dipole_D": 0.37, "next_configuration_eV": 0.44, "starts_tried": 18}, {"distance_Å": 1.6, "screening": 0.00171, "electrons": "43 σ, 48 π, 17 δ", "spin": 2, "S²": 2.0, "highest_filled_level_eV": -2.45, "dipole_D": 0.5, "spin_in_other_methods": {"LDA": 0, "ωB97M-V": 0, "MP2": 0, "CCSD(T)": 0}, "next_configuration_eV": 0.55, "starts_tried": 15}, {"distance_Å": 1.8, "screening": 0.00102, "electrons": "44 σ, 48 π, 16 δ", "spin": 2, "S²": 2.0, "highest_filled_level_eV": -2.69, "dipole_D": 0.33, "starts_tried": 13}, {"distance_Å": 2.0, "screening": 0.000548, "electrons": "44 σ, 48 π, 16 δ", "spin": 0, "S²": 0.0, "highest_filled_level_eV": -2.61, "dipole_D": 2.28, "next_configuration_eV": 0.9, "starts_tried": 12}, {"distance_Å": 2.2, "screening": 0.000234, "electrons": "44 σ, 48 π, 16 δ", "spin": 0, "S²": 0.0, "highest_filled_level_eV": -3.41, "dipole_D": 4.11, "starts_tried": 8}, {"distance_Å": 2.4, "screening": 2.71e-05, "electrons": "44 σ, 48 π, 16 δ", "spin": 0, "S²": 0.0, "highest_filled_level_eV": -4.1, "dipole_D": 5.68, "starts_tried": 5}, {"distance_Å": 2.6, "screening": -0.000108, "electrons": "44 σ, 48 π, 16 δ", "spin": 0, "S²": 0.0, "highest_filled_level_eV": -4.57, "dipole_D": 7.07, "starts_tried": 5}, {"distance_Å": 2.8, "screening": -0.000195, "electrons": "44 σ, 48 π, 16 δ", "spin": 0, "S²": 0.0, "highest_filled_level_eV": -4.81, "dipole_D": 8.35, "starts_tried": 5}]}, "convergence_with_the_basis": [{"distance_Å": 0.5, "r²SCAN_eV": {"double_zeta": 3862.3, "triple_zeta": 3801.5, "quadruple_zeta": 3768.9}, "triple_over_quadruple_in_%": 0.9}, {"distance_Å": 1.0, "r²SCAN_eV": {"double_zeta": 356.5, "triple_zeta": 349.7, "quadruple_zeta": 348.2}, "triple_over_quadruple_in_%": 0.4}, {"distance_Å": 1.8, "r²SCAN_eV": {"double_zeta": 23.83, "triple_zeta": 23.67, "quadruple_zeta": 23.54}, "triple_over_quadruple_in_%": 0.6}, {"distance_Å": 2.2, "r²SCAN_eV": {"double_zeta": 4.505, "triple_zeta": 4.456, "quadruple_zeta": 4.424}, "triple_over_quadruple_in_%": 0.7}], "against_VASP": {"about": "How close VASP's PAW files can come. These are other runs than those above: r²SCAN without spin and with Fermi smearing of 0.3 eV, for the pair and its atoms, so that both codes treat spin and occupations alike. The values are free energies. VASP had its PBE-made files, a cubic box of 11 Å and the stated cutoff. Its error is against PySCF with all electrons, and includes those of its frozen cores, its overlapping spheres, its cutoff and its box, and that of PySCF's basis. The box's reached 3.5% in tests with Cs, at 3 eV. VASP's error is given as a percentage only where the all-electron repulsion is over 3 eV. A null is a run that didn't converge or finish, as VASP's may not where its spheres overlap far.", "values": [{"distance_Å": 1.1, "all_electrons_eV": 238.8, "VASP_eV": {"I and Cs_sv at 400 eV": 232.5, "I_sv_GW and Cs_sv_GW at 900 eV": 287.3}, "error_in_%": {"I and Cs_sv at 400 eV": -2.6, "I_sv_GW and Cs_sv_GW at 900 eV": 20.3}}, {"distance_Å": 1.2, "all_electrons_eV": 167.5, "VASP_eV": {"I and Cs_sv at 400 eV": 174.5, "I_sv_GW and Cs_sv_GW at 900 eV": 207.0}, "error_in_%": {"I and Cs_sv at 400 eV": 4.2, "I_sv_GW and Cs_sv_GW at 900 eV": 23.6}}, {"distance_Å": 1.3, "all_electrons_eV": 119.6, "VASP_eV": {"I and Cs_sv at 400 eV": 128.5, "I_sv_GW and Cs_sv_GW at 900 eV": 146.3}, "error_in_%": {"I and Cs_sv at 400 eV": 7.4, "I_sv_GW and Cs_sv_GW at 900 eV": 22.3}}, {"distance_Å": 1.4, "all_electrons_eV": 86.23, "VASP_eV": {"I and Cs_sv at 400 eV": 93.13, "I_sv_GW and Cs_sv_GW at 900 eV": 101.3}, "error_in_%": {"I and Cs_sv at 400 eV": 8.0, "I_sv_GW and Cs_sv_GW at 900 eV": 17.4}}, {"distance_Å": 1.5, "all_electrons_eV": 62.44, "VASP_eV": {"I and Cs_sv at 400 eV": 67.01, "I_sv_GW and Cs_sv_GW at 900 eV": 70.16}, "error_in_%": {"I and Cs_sv at 400 eV": 7.3, "I_sv_GW and Cs_sv_GW at 900 eV": 12.4}}, {"distance_Å": 1.6, "all_electrons_eV": 45.4, "VASP_eV": {"I and Cs_sv at 400 eV": 48.23, "I_sv_GW and Cs_sv_GW at 900 eV": 49.45}, "error_in_%": {"I and Cs_sv at 400 eV": 6.2, "I_sv_GW and Cs_sv_GW at 900 eV": 8.9}}, {"distance_Å": 1.8, "all_electrons_eV": 24.03, "VASP_eV": {"I and Cs_sv at 400 eV": 25.2, "I_sv_GW and Cs_sv_GW at 900 eV": 25.27}, "error_in_%": {"I and Cs_sv at 400 eV": 4.9, "I_sv_GW and Cs_sv_GW at 900 eV": 5.2}}, {"distance_Å": 2.0, "all_electrons_eV": 11.96, "VASP_eV": {"I and Cs_sv at 400 eV": 12.57, "I_sv_GW and Cs_sv_GW at 900 eV": 12.35}, "error_in_%": {"I and Cs_sv at 400 eV": 5.1, "I_sv_GW and Cs_sv_GW at 900 eV": 3.3}}, {"distance_Å": 2.2, "all_electrons_eV": 4.992, "VASP_eV": {"I and Cs_sv at 400 eV": 5.355, "I_sv_GW and Cs_sv_GW at 900 eV": 5.146}, "error_in_%": {"I and Cs_sv at 400 eV": 7.3, "I_sv_GW and Cs_sv_GW at 900 eV": 3.1}}, {"distance_Å": 2.4, "all_electrons_eV": 1.023, "VASP_eV": {"I and Cs_sv at 400 eV": 1.264, "I_sv_GW and Cs_sv_GW at 900 eV": 1.134}}]}, "run_times": ["a free atom's levels in PySCF, in r²SCAN and then Hartree–Fock, to choose its frozen core, 2 runs (1 atoms): 6 to 10 s each on 16 vCPUs (AMD EPYC).", "all-electron runs of a free atom in PySCF: a search of its configurations in r²SCAN, and then LDA, PBE0, ωB97M-V, Hartree–Fock, MP2 and CCSD(T), 2 runs (1 atoms): 57 to 116 s each on 16 vCPUs (AMD EPYC).", "all-electron runs of the pair at each distance in PySCF: a search of its configurations in r²SCAN, and then LDA, PBE0, ωB97M-V, Hartree–Fock, MP2 and CCSD(T) (2 atoms): 9,235 s on 32 vCPUs (Intel Xeon).", "a search of the pair's configurations, in all-electron Hartree–Fock in PySCF (2 atoms): 2,344 s on 32 vCPUs (Intel Xeon).", "all-electron r²SCAN single points without spin in PySCF, of the pair and its atoms (2 atoms): 200 s on 16 vCPUs (AMD EPYC)."]}